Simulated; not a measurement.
{"fragment": "Ti(C6H6)2", "formula": "TiC12H12", "abbreviations": {"C6H6": "benzene, C6H6"}, "face": "γ-TiAl(110)", "about": "Part of a network of reactions for the thermal atomic layer deposition of TiAl on itself. The slab was cut from the crystal at rev-vdW-DF2's lattice (a = 2.808, c = 4.064 Å), and is 8.4 Å thick, with its lowest 57% of atoms held and Al outermost. Its indices are those of the usual four-atom cell, whose a is √2 times that one. In rev-vdW-DF2 it had the lowest surface energy, by only 1 to 3%, of 8 endings of 5 low-index faces that aren't polar, each in its smallest cell, at chemical potentials midway between those of the film's equilibria with its two neighbouring solids. In rev-vdW-DF2's tests of this slab with Cl, CO and an adatom, a finer k-mesh than the energies' moved an energy of adsorption by up to 0.02 eV (1.3%), a wider cell (where the site was the same) by 0.02 eV (1.4%), and more held layers by 0.09 eV (6.0%), where the percentages are of those energies' mean size. The film is taken to be this form of the crystal, though it may grow in another, or be amorphous. The clean slab has no moment in rev-vdW-DF2, but r²SCAN+rVV10 has a magnetic state that is 5 meV an atom lower, which isn't used.", "method": "Plane-wave PAW DFT. rev-vdW-DF2 made the structures and vibrations, from starts that learned potentials proposed, and r²SCAN+rVV10, optB88-vdW and RPBE are single points on those structures. optB88-vdW is close kin to rev-vdW-DF2, so their agreement shows little, and RPBE has no dispersion, so it binds large fragments too weakly. A star marks what is adsorbed. Each fragment is alone in its cell on a clean face, where a film that grows is crowded and rough. Energies are electronic, with no zero-point energy unless they say so. The slab is Al64Ti48, with its lowest 64 atoms held, in a cell of 1.83 nm² by 27.5 Å, with a dipole correction. Its k-mesh is 2×2 shifted for structures and 2×2 shifted for energies, which are extrapolated from a Gaussian smearing of 0.2 eV. Each energy had a search for lower electronic states. rev-vdW-DF2's also tested for a magnet, and the other methods have spin only where it found one. Free molecules and solids were relaxed in rev-vdW-DF2 too, in cells and meshes of their own, and each method has one cutoff for them and the slab. Atoms count as bonded within 1.22 times the sum of their covalent radii plus 0.1 Å, and hollows of different stacking aren't told apart. Wavenumbers are with the slab held still, so by the reduced mass the stretch of a bond to one of its atoms is too low, by up to about half where that atom is much the lighter.", "search": "The learned potential PET-MAD relaxed 112 starts, which were made by bringing the free molecule down onto the face, so a form that lies behind a barrier isn't among them. It then tried 96 changes to the lowest. Another learned potential relaxed 144 more starts. DFT relaxed 4 of the proposed structures. Its metal stayed off the slab. ", "known_errors": ["Against 9 binding energies of H, O and small molecules on Ru, Rh and Ir, derived from measurements, the mean absolute error was 0.33 eV (29% of the mean size) in rev-vdW-DF2, 0.49 (43%) in r²SCAN+rVV10, 0.33 (29%) in optB88-vdW and 0.29 (25%) in RPBE. In rev-vdW-DF2, all of them were too strong. RPBE's error is mostly that of NH₃ and two alkanes, which it binds too weakly or not at all. In rev-vdW-DF2, 7 differences between them of over 0.2 eV (0.61 on average) were 25% off, and 100% had the right sign. So rev-vdW-DF2 missed our pass mark (0.2 eV and 25%, with differences under 50% off and 85% right in sign). Trends between faces are barely tested. No measured case had a halogen, a precursor or a large ligand, or was on Mo or a compound.", "In all 26 whole reactions that were checked against tabulated enthalpies (of metal halides, carbonyls and RuO₄), all four methods put the way from the gaseous precursor to the film too far uphill, by a mean 1.6 to 1.9 eV a molecule (47% to 57% of the mean size). Their spread doesn't show this error, and how it's shared among the steps is unknown.", "A random 75 early fragments were searched again, about three times as hard and from another seed. In rev-vdW-DF2 that found a state over 0.1 eV lower (3% of a mean formation energy) in 6 of them, by at most 0.8 eV. The larger ones among them had had about 50 to 65 starts on PET-MAD, where later ones have 112."], "adsorption_energy_eV": {"reaction": "Ti(C6H6)2(g) → Ti(C6H6)2*", "rev-vdW-DF2": -0.73, "r²SCAN+rVV10": -0.75, "optB88-vdW": -0.83, "RPBE": 0.14, "range": "0.97 eV, 158% of their mean size (0.10 eV without RPBE)", "signs": "differ, but only by RPBE's"}, "formation_energy_eV": {"reaction": "Ti(solid) + 12 CH4(g) → Ti(C6H6)2* + 18 H2(g)", "rev-vdW-DF2": 11.88, "r²SCAN+rVV10": 13.57, "optB88-vdW": 11.69, "RPBE": 14.59, "range": "2.90 eV, 22% of their mean size (1.88 eV without RPBE)", "signs": "agree"}, "desorption": {"about": "Whole, by detailed balance with an ideal gas, assuming that every collision sticks with no barrier, on 15 sites a nm². It may react sooner. The adsorbate's atoms vibrate harmonically on a rigid slab, with imaginary modes and those under 50 cm⁻¹ raised to that, which understates the entropy of what is loosely bound.", "°C": [200, 300, 400], "rev-vdW-DF2_zero_point_change_on_adsorbing_eV": 0.03, "free_energy_of_adsorption_at_10_Pa_eV": {"rev-vdW-DF2": [0.55, 0.8, 1.05], "r²SCAN+rVV10": [0.53, 0.78, 1.03], "optB88-vdW": [0.45, 0.7, 0.95]}, "log10_rate_constant_per_s": {"rev-vdW-DF2": [9.6, 10.8, 11.5], "r²SCAN+rVV10": [9.4, 10.6, 11.4], "optB88-vdW": [8.5, 9.8, 10.8], "range": [1.1, 1.0, 0.7]}, "unbound_at_this_structure_or_too_weakly_bound_for_a_rate_in": ["RPBE"]}, "in_rev-vdW-DF2": {"bonded": "no bond to the slab", "bonds_to_the_slab_Å": "none, and the nearest contact is 3.20 Å", "own_bonds_Å": {"Ti1–C2": 2.24, "Ti1–C4": 2.27, "C2–C4": 1.43, "Ti1–C6": 2.28, "C4–C6": 1.42, "Ti1–C8": 2.28, "C6–C8": 1.43, "Ti1–C10": 2.27, "C8–C10": 1.42, "Ti1–C12": 2.24, "C2–C12": 1.43, "C10–C12": 1.43, "Ti1–C14": 2.27, "Ti1–C16": 2.28, "C14–C16": 1.42, "Ti1–C18": 2.28, "C16–C18": 1.43, "Ti1–C20": 2.27, "C18–C20": 1.42, "Ti1–C22": 2.24, "C20–C22": 1.43, "Ti1–C24": 2.24, "C14–C24": 1.43, "C22–C24": 1.43}, "bader_charge_e": 0.07, "bader_charges_e": {"Ti1": 1.46, "C2": -0.14, "C4": -0.15, "C6": -0.18, "C8": -0.18, "C10": -0.15, "C12": -0.14, "C14": -0.15, "C16": -0.18, "C18": -0.18, "C20": -0.15, "C22": -0.14, "C24": -0.14}, "work_function_eV": {"clean": 4.27, "with_it": 3.66}, "largest_move_of_a_slab_atom_Å": 0.02, "wavenumbers_cm-1": "22 38 38 41 46 63 70 72 112 245 298 302 385 395 399 401 407 424 431 585 589 596 597 606 614 705 714 761 762 766 768 811 814 838 838 879 881 946 946 974 975 984 985 1002 1015 1098 1102 1112 1114 1118 1119 1300 1301 1356 1361 1403 1404 1405 1406 1416 1420 1445 1458 3064 3066 3067 3068 3101 3103 3104 3104 3114 3116 3124 3126", "structure_Å": "Ti1 0.00 0.00 4.10; C2 0.33 1.69 5.53; H3 -0.20 1.89 6.46; C4 -0.13 2.26 4.31; H5 -1.03 2.87 4.30; C6 0.55 1.98 3.10; H7 0.18 2.38 2.15; C8 1.71 1.14 3.10; H9 2.21 0.91 2.16; C10 2.18 0.58 4.32; H11 3.05 -0.08 4.32; C12 1.49 0.85 5.54; H13 1.84 0.42 6.47; C14 0.13 -2.25 4.32; H15 1.03 -2.87 4.31; C16 -0.55 -1.98 3.10; H17 -0.18 -2.38 2.16; C18 -1.71 -1.15 3.11; H19 -2.21 -0.92 2.16; C20 -2.18 -0.58 4.32; H21 -3.05 0.08 4.32; C22 -1.49 -0.85 5.54; H23 -1.84 -0.41 6.47; C24 -0.33 -1.69 5.54; H25 0.20 -1.88 6.47"}, "run_times": ["a search for a fragment's poses with the learned potential PET-MAD (137 atoms): 1,691 s on 16 vCPUs (Intel Xeon).", "relaxations with a learned potential, and not DFT (137 atoms): 33 s on one shared H100.", "rev-vdW-DF2 relaxation of a slab, 5 runs (112 to 137 atoms): 58 to 1,023 s each on 16 vCPUs (AMD EPYC, Intel Xeon).", "rev-vdW-DF2 single point on a slab, with a search for lower electronic states, 3 runs (112 to 137 atoms): 32 to 922 s each on 16 vCPUs (AMD EPYC, Intel Xeon).", "r²SCAN+rVV10 single point on a slab, with a search for lower electronic states, 2 runs (112 to 137 atoms): 96 to 609 s each on 16 vCPUs (AMD EPYC, Intel Xeon).", "optB88-vdW single point on a slab, with a search for lower electronic states, 2 runs (112 to 137 atoms): 53 to 65 s each on 16 vCPUs (AMD EPYC).", "RPBE single point on a slab, with a search for lower electronic states, 2 runs (112 to 137 atoms): 35 to 58 s each on 16 vCPUs (AMD EPYC, Intel Xeon).", "rev-vdW-DF2 force constants of an adsorbate by finite differences in the DFT code, 5 runs (137 atoms): 734 to 2,095 s each on 16 vCPUs (AMD EPYC, Intel Xeon)."]}